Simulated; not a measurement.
{"formula": "KEu(SO4)2", "space_group": "P-1", "property": "Bader charges", "method": {"name": "r²SCAN, with Bader's analysis of the density", "program": "our DFT code", "known_error": "In our tests on over 100 crystals, our DFT code's and VASP's mean charges of an element differed by 0.01 e in the median, and by about 0.3 e at most, in perchlorates, where our DFT code's match a calculation with all the electrons."}, "notes": ["A Bader charge is not an oxidation state: in a salt it's usually smaller, and in an alloy it also counts how the atoms share the space.", "Our own script averages the atoms' charges, and gives any maximum of the density on a bond between two like atoms of a non-metal or metalloid to those atoms.", "The remaining notes are on the crystal's structure and ground state.", "r²SCAN puts Eu's filled 4f levels too high, which narrows the gap of a compound of divalent Eu or closes it, and its volume can be 5% too small. It also binds trivalent Eu too weakly, by about 0.6 eV for each Eu atom beyond its usual error, in our test against measurement.", "Beside the open 4f shell of trivalent Ce, Eu or Yb, the gap in r²SCAN usually opens at the 4f levels, and was 4 to 8 times too narrow in our tests on five oxides.", "r²SCAN can choose the wrong magnetic order, or give one to a crystal that really has none."], "caution": "The crystal's structure or ground state is in some doubt; see the notes after the results.", "structure": {"cell": {"a": 5.477, "b": 6.883, "c": 8.833, "alpha": 97.54, "beta": 93.21, "gamma": 89.12}, "sites": [["K", "2i", 0.2539, 0.3332, 0.2995], ["Eu", "2i", 0.2077, 0.196, 0.7751], ["S", "2i", 0.2573, 0.8176, 0.4379], ["S", "2i", 0.2609, 0.7233, 0.947], ["O", "2i", 0.0462, 0.6821, 0.432], ["O", "2i", 0.1077, 0.6787, 0.0703], ["O", "2i", 0.1807, 0.9618, 0.3335], ["O", "2i", 0.1705, 0.9044, 0.8905], ["O", "2i", 0.2477, 0.5609, 0.8197], ["O", "2i", 0.3145, 0.9116, 0.5942], ["O", "2i", 0.4747, 0.7042, 0.3823], ["O", "2i", 0.4816, 0.2514, 0.9933]], "relaxed_in": "r²SCAN", "starting_structure": "a guess, made by putting other elements into another crystal's structure, and relaxing or resizing it with learned potentials"}, "values": {"mean_charges_e": {"K": 0.91, "Eu": 2.26, "S": 4.1, "O": -1.42}, "mean_basin_volumes_Å3": {"K": 19.8, "Eu": 15.0, "S": 3.4, "O": 15.4}}, "ground_state": {"method": "r²SCAN", "program": "our DFT code", "energy_above_hull_meV_per_atom": 0, "magnetic_order": "ferromagnetic", "kind_of_order_is_decided_in_this_method": false}, "notes_on_the_results": {"notes": ["The remaining notes are on the crystal's structure and ground state.", "Its Eu has a moment of about 6 μB, which marks it as trivalent, or nearly so. The real trivalent ion has no moment in its ground state, since its orbital moment, which is left out here, cancels its spin. r²SCAN also puts its one empty majority-spin 4f level at or just above the Fermi level, which closes any real gap or makes it far too narrow.", "The magnetic order is undecided, since the lowest states are too close to rank with confidence."]}, "run_times": {"this_property": ["Our DFT code, r²SCAN single point with Bader charges (24 atoms, 140 k-points, spin-polarised): 3.8 min on 16 vCPUs (Intel Xeon)."]}}